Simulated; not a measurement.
{"formula": "Mo9Se11", "space_group": "P6_3/m", "property": "surface energy and work function", "of": {"face": "(1 0 -1 1)", "termination": "Se (out of MoSe), with Se at 1.02 Å, Mo (out of MoSe) at 1.13 Å and 2 Se at 1.39 Å beneath it as cut"}, "method": {"name": "r²SCAN on a slab", "program": "dft", "known_error": "In our r²SCAN tests, work functions were 0.2 eV too low on average and up to 0.7 (37 faces of 16 crystals), and five elements' mean surface energies within 21% of measurement; compounds' are untested."}, "notes": ["The surface stress is rough: in our test on one face of a metal, it went from 0.8 to 1.9 N/m with the mesh and the thickness.", "The cut isn't flat, but goes round some atoms.", "The cut breaks 4.3 Mo–Se (2.65 Å) and 2.1 Mo–Mo (3.34 Å) bonds per nm², for the two new faces together.", "The slab is bare and stoichiometric. A learned potential (PET-OMat) chose its cut and starting positions, from which r²SCAN relaxed it. A reconstruction may have been missed, and no other thickness was tried."], "caution": "Some of these results are doubtful; see the notes after them.", "structure": {"cell": {"a": 9.559, "c": 12.192}, "sites": [["Mo", "6h", 0.1789, 0.5007, 0.25], ["Mo", "12i", 0.1646, 0.6467, 0.0615], ["Se", "4f", "1/3", "2/3", 0.6031], ["Se", "6h", 0.0099, 0.6414, 0.25], ["Se", "12i", 0.0389, 0.3368, 0.0783]], "relaxed_in": "r²SCAN", "starting_structure": "a measured one from the Crystallography Open Database", "slab": {"atoms": 80, "thickness_A": 13.7, "surface_cell": {"a": 9.56, "b": 15.49, "gamma": 72.0}}}, "values": {"surface_energy_J_per_m2": 0.33, "work_function_eV": 5.51, "tensile_surface_stress_averaged_over_directions_N_per_m": 0.3, "outer_atoms_move_out_from_slab_middle_A": {"Se": 0.01}}, "ground_state": {"method": "r²SCAN", "program": "dft", "energy_above_hull_meV_per_atom": 52, "magnetic_order": "none"}, "notes_on_the_results": {"notes": ["The atoms of so soft a crystal can stay where the learned potential left them, with forces under the limit, so the outer atoms' moves are unsure."]}, "run_times": {"this_property": ["The learned potential PET-OMat, first guess at the structure, which DFT may not use (40 atoms): 9 s on 4 vCPUs (AMD EPYC).", "The learned potential PET-OMat, screening and relaxations of candidate slabs, 4 runs: from 62 s (at most 112 atoms, 1 face) to 4.4 min (at most 132 atoms, 6 faces) on 16 vCPUs, summing to 9.6 min.", "r²SCAN relaxation in a fixed cell, 2 runs (80 atoms, 12 k-points, cell with vacuum): 3.1 min (9 steps) and 4.4 min (10 steps) on 16 vCPUs (AMD EPYC).", "r²SCAN single point, 2 runs: 3.1 min (80 atoms, 30 k-points, cell with vacuum) and 3.2 min (40 atoms, 240 k-points) on 16 vCPUs (AMD EPYC).", "r²SCAN single point (40 atoms, 240 k-points): 7.1 min on 4 vCPUs (Intel Xeon 6975P-C).", "r²SCAN single point (80 atoms, 24 k-points, cell with vacuum): 8 s on one H100 GPU.", "r²SCAN relaxation in a fixed cell (40 atoms, 16 k-points, cell with vacuum, 7 steps): 39 s on 16 vCPUs (AMD EPYC).", "r²SCAN single point, 2 runs (40 atoms): 26 s (36 k-points, cell with vacuum) and 49 s (6×6×6 k-mesh) on 16 vCPUs (AMD EPYC).", "Together these used 7.2 vCPU-hours and 8 s of an H100.", "These runs were for 3 cuts of its faces together."]}}